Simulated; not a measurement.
{"formula": "Sc3IrZn3Ge2", "space_group": "P-62m", "property": "optical response and colour of a metal", "method": {"name": "r²SCAN", "program": "dft", "known_error": "In our tests on 21 metals, its reflectance near 633 nm missed the measured one by 4 percentage points in the median, but by 19 to 28 in copper, TiN and AuAl₂, and in an earlier test by 38 in VN."}, "notes": ["The spectrum is that of independent particles, without local fields or spin–orbit coupling. The free electrons' damping isn't calculated, but taken as 0.1 eV. The transitions between bands are smeared by 0.1 eV, and their lifetimes, which would smooth peaks and dips, are left out.", "A reflectance is a flat surface's at normal incidence, and the colour is that of its mirror reflection in daylight. They and ε are means over polarisations. The film is free-standing and has that mean ε, and the sunlight is AM1.5G. The sphere is far smaller than the wavelength, and a value for a range is a mean over photon energy. The dip is the lowest clear local minimum from 390 to 750 nm, and its place is only rough.", "The lowest plasmon is taken as the first energy at which ε₁ rises through zero with an ε₂ under 2, or under 5 if that zero is sharp. The strongest peak of energy loss can lie far higher. Over 8 eV ε₁ often grazes zero, so the plasmon can be many eV wide, and another zero could have counted. Its energy hasn't been tested against measurement."], "values": {"unscreened_plasma_energy_of_free_electrons_eV": 3.12, "polarisation_of_plasmon_and_onset": "none, as they are those of the mean ε", "lowest_plasmon_eV": 15.34, "interband_onset_eV": null, "reflectance_percent": {"450 nm": 50, "550 nm": 42, "633 nm": 51, "650 nm": 51}, "permittivity_at_633_nm": {"ε1": 2.5, "ε2": 20}, "dip_in_reflectance": {"wavelength_nm": 530, "reflectance_percent": 40}, "interband_ε2": {"0.5 eV": 26, "0.75 eV": 38, "1 eV": 32, "1.25 eV": 28, "1.5 eV": 20, "2 eV": 19, "3 eV": 17, "5 eV": 8.6}, "colour_CIELAB": {"L*": 73, "a*": 10, "b*": -4, "C*": 11}, "sunlight_absorbed_by_an_opaque_piece_percent": 48, "daylight_through_a_10_nm_film_percent": 30, "width_of_hyperbolic_range_eV": 0.0, "absorption_of_a_small_sphere_in_water_um2_per_um3": {"400 to 700 nm": 13, "700 to 1350 nm": 5.5}, "mean_interband_ε2_from_800_to_2500_nm": 30}, "structure": {"cell": {"a": 6.646, "c": 4.047}, "sites": [["Sc", "3f", 0.4088, 0, 0], ["Ir", "1a", 0, 0, 0], ["Zn", "3g", 0.7581, 0, 0.5], ["Ge", "2d", "1/3", "2/3", 0.5]], "relaxed_in": "r²SCAN", "starting_structure": "a guess, made by putting other elements into another crystal's structure, and relaxing or resizing it with learned potentials"}, "ground_state": {"method": "r²SCAN", "program": "dft", "energy_above_hull_meV_per_atom": 0, "magnetic_order": "none"}, "notes_on_the_results": {"notes": ["The free electrons' plasma energy is 3.12 eV (3.1 across c and 3.2 along c). The mean ε₁ first rises through zero at 0.49 eV, but with an ε₂ of 33 that is too damped to count as a plasmon. The lowest zero that is sharp, or has little loss, is the plasmon at 15.34 eV.", "Up to 8 eV, the mean ε₂ of the transitions between bands has local peaks of 38 at 0.8 eV, 20 at 2.8 eV and 16 at 4.0 eV. It is already over 1 at 0.3 eV, the lowest energy that is looked at, so no onset is given. A clear window, in which it stays under 1 just above the plasmon, is looked for only where the plasmon lies under 5 eV.", "At 633 nm, depending on the polarisation, it reflects 52% across c and 50% along c, a contrast of 3 points by the unrounded values.", "Between 0.5 and 5 eV, a small sphere of it in water absorbs with its most prominent peak at 2.21 eV, where its cross-section for each volume is 15 μm² per μm³ and ε is 1.7 + 13i for the polarisation that absorbs most. By 5 eV that cross-section has risen further, to 60. The sphere's plasmon needs ε₁ near −3.5 and a small ε₂.", "From 3.17 eV to 3.34 eV, ε₁ is negative for one polarisation and positive for another, and that is the widest of several such stretches. But to count as hyperbolic it has to be larger in size than ε₂ in both, and no such range is 0.05 eV wide. Within that stretch it comes nearest at 3.28 eV, where ε is −1.2 + 15i across c and 0.33 + 14i along c."]}, "run_times": {"this_property": ["r²SCAN single point with independent-particle optics (9 atoms, 539 k-points, 67 empty bands, k·p interpolation between the k-points): 24 min on 4 vCPUs (AMD EPYC)."]}}